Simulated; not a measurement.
{"formula": "Ti4MoCo", "space_group": "Cmmm", "property": "relaxed structure and formation energy", "method": {"name": "r²SCAN", "program": "dft", "known_error": "On magnetic metals in our tests, it missed measured formation enthalpies by 0.08 eV per atom and volumes by 2% on average. Its competing phases and elements may have used any of our builds. Put on one zero, their energies agreed within 0.13 meV per atom in nine of ten, but about one magnetic run in fifty ended in another state."}, "notes": ["A learned potential took the relaxation's first steps, and DFT finished it. No distortion of lower symmetry was looked for, except any that an order of spins or orbitals brings, so the crystal may be unstable against one.", "The hull is built from a list of measured and predicted phases of these elements, in the same method. Most of those were relaxed by a learned potential and then loosely by DFT, which in a few left the potential's cell as it was.", "In our tests the cohesive energies of 22 transition metals missed by 0.4 eV per atom on average, and a compound carries its elements' errors in proportion.", "The states at the Fermi level are averaged over about 0.1 eV.", "A label such as Ti1 counts that element's sites, in the structure's order.", "The formation energy is relative to ω-Ti (lower in r²SCAN than its usual form), bcc Mo and ferromagnetic fcc Co (lower in r²SCAN than its usual form).", "Our list of phases has no other structure of this formula, so none was compared.", "r²SCAN puts the magnetic metals Cr, Fe and Co too low in energy beside many of their compounds, so one that has been made can seem unstable, most of all where that element is among its competing phases. In our tests, the formation energies of CoSb, Co₂P, Zr₂Co, HfCo₂, FeGe, FeSi and Cr₃Si lay about 0.1 to 0.2 eV per atom above measured ones, but those of Pt's alloys with Cr or Fe (CrPt₃, FePt, FePt₃ and Fe₃Pt) lay about as far below.", "r²SCAN can give a metal moments that are too large, or that the real one lacks, and can choose the wrong order."], "values": {"formation_energy_eV_per_atom": -0.119, "energy_above_hull_meV_per_atom": 60, "cohesive_energy_eV_per_atom": 4.97, "band_gap_eV": 0.0, "states_at_fermi_level_per_eV_per_atom": 0.59, "unenhanced_sommerfeld_coefficient_mJ_per_K2_per_mol_of_atoms": 1.4, "density_g_per_cm3": 6.14, "volume_Å3_per_atom": 15.62, "magnetic_order": "ferromagnetic", "kind_of_order_is_decided_in_this_method": true, "net_moment_μB_per_formula_unit": 3.18, "dimensions_of_bonding": 3, "is_polar": false, "nearest_neighbours_Å": {"Ti–Mo": 2.63, "Ti–Co": 2.64}, "neighbours": {"Ti1": "2 Co at 2.64 Å, 3 Mo (2 at 2.64 and 1 at 3.43 Å) and 9 Ti (4 at 2.93, 1 at 2.96 and 4 at 3.09 Å)", "Ti2": "2 Mo at 2.63 Å, 2 Co at 2.64 Å and 9 Ti (2 at 2.93, 3 at 2.94 and 4 at 3.09 Å)", "Mo": "10 Ti (4 at 2.63, 4 at 2.64 and 2 at 3.43 Å) and 4 Co at 3.09 Å", "Co": "8 Ti at 2.64 Å and 4 Mo at 3.09 Å"}, "lowest_mixture_of_other_formulas": [{"formula": "Ti2Mo", "space_group": "C2/m", "share_of_atoms": 0.5, "formation_energy_eV_per_atom": -0.087, "structure_is_by_analogy": true}, {"formula": "TiCo", "space_group": "Pm-3m", "share_of_atoms": 0.333, "formation_energy_eV_per_atom": -0.408, "structure_is_from": "the Materials Project"}, {"formula": "Ti", "share_of_atoms": 0.167}], "energy_above_that_mixture_meV_per_atom": 60}, "structure": {"cell": {"a": 4.375, "b": 9.82, "c": 4.363}, "sites": [["Ti", "4i", 0, 0.3493, 0], ["Ti", "4j", 0, 0.1497, 0.5], ["Mo", "2a", 0, 0, 0], ["Co", "2c", 0.5, 0, 0.5]], "relaxed_in": "r²SCAN", "before_relaxation": {"source": "a calculated one from the Open Quantum Materials Database", "space_group": "Cmmm", "cell": {"a": 4.366, "b": 9.553, "c": 4.366}, "sites": [["Ti", "4i", 0, 0.3444, 0], ["Ti", "4j", 0, 0.1545, 0.5], ["Mo", "2a", 0, 0, 0], ["Co", "2c", 0.5, 0, 0.5]]}}, "notes_on_the_results": {"notes": ["The relaxed crystal is itself among the listed phases, one from OQMD."]}, "run_times": {"relaxation_and_ground_state": ["The learned potential PET-OMat, first guess at the structure, which DFT may not use (6 atoms): 8 s on 4 vCPUs (AMD EPYC).", "r²SCAN single point, 3 runs (6 atoms, spin-polarised): from 6 s (120 k-points) to 25 s (1,152 k-points) on 4 vCPUs (AMD EPYC 9R45), summing to 52 s.", "r²SCAN relaxation (6 atoms, 400 k-points, spin-polarised, 8 steps): 55 s on 4 vCPUs (Intel Xeon Platinum 8488C).", "r²SCAN single point, 11 runs: from 8 s (6 atoms, 320 k-points, light settings) to 80 s (12 atoms, 160 k-points, spin-polarised, light settings) on 4 vCPUs (AMD EPYC), summing to 4.5 min.", "r²SCAN single point, 5 runs (spin-polarised): from 15 s (12 atoms, 192 k-points, light settings) to 43 s (12 atoms, 576 k-points) on 16 vCPUs (AMD EPYC), summing to 2.3 min.", "r²SCAN relaxation, 5 runs (spin-polarised): from 15 s (6 atoms, 420 k-points, 4 steps) to 65 s (24 atoms, 120 k-points, 6 steps) on 16 vCPUs (AMD EPYC), summing to 3.1 min.", "r²SCAN single point with band energies (6 atoms, 1,152 k-points, bands at 370 k-points, spin-polarised): 40 s on 4 vCPUs (Intel Xeon 6975P-C).", "Together these used 1.9 vCPU-hours."]}}